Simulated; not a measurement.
{"material": "amorphous SiO₂/largely crystalline HfO₂ with an oxide layer of 75% Ba and 25% Ag", "family": "dipole layers between amorphous silica and largely crystalline hafnia", "design": {"dopant": "Ba", "codopant": "Ag", "share": 25}, "added_cations_1e14_per_cm2": {"Ag": 1.81, "Ba": 5.44}, "method": "Learned potentials made this structure. NEP89 quenched the two films, and PET-MAD relaxed them, and then, with every mass set to 25 u, melted the middle of the stack at 5000 K, held it at 3200 K for 4.5 ps, cooled it to 1400 K in 9 ps and then to 100 K, and relaxed it. r²SCAN in our DFT code at 500 eV (PAW, Γ point, dipole correction) then relaxed it for up to 12 steps, towards 0.12 eV/Å. Atoms tagged 0 stayed where the potentials put them, and those tagged 2 moved as one body. The undoped stacks' and crystalline oxides' values were calculated beforehand in our DFT code, with the same PAW files. A threshold shift is the vacuum step of a blank, which is the same stack with a layer of HfO₂, less this stack's.", "check_against_measurements": {"summary": "This method missed its check against measured shifts twice. At first, against the stack with no layer, only three of La, Al, Y, Mg and Sc had the right sign, where four were asked. The blank was brought in after that, and Ti, Ta, Sr and three lanthanides were tried, the last with Y standing in for them in the melt. Differences between layers were then 0.32 V off (root mean square), where 0.25 was allowed and predicting no change gives 0.44. Against the blank, ten of the 11 shifts were too negative, and two of the three measured as positive weren't reproduced. The most negative shift was about twice the largest reported for it, and for the four new elements with negative measured shifts, differences were no better than predicting none. So the check supports a large change's direction, and not its size. Most measured doses are unknown, and two values are inferred from abstracts. The other elements, and the gap, thickness and energy, are unchecked.", "properties": {"threshold shift": {"bar": "missed, with differences between layers 0.32 V off, where 0.25 was allowed and predicting no change gives 0.44, and two of three measured positive shifts not reproduced", "least_change_taken_as_resolved": "0.75 V"}}}, "limits": "There is no silicon channel, gate metal or fixed charge, and the layer was put at the interface by hand. The potentials have no explicit long-range electrostatics. PET-MAD's energies favour large dipoles more than r²SCAN's do, so it probably exaggerates differences between layers. The slab's free faces can set its gap. The melt's height is fixed by an assumed volume for each oxide, which the added thickness mostly repeats.", "zero_of_the_shifts": "The blank only adds HfO₂ to HfO₂, which should shift nothing, yet its vacuum step lies 0.26 ± 0.05 V from that of the stack with no layer, for an unknown cause. So the zero of these shifts is unsure by about that much, and those from the blank were mostly more negative than the measured ones.", "cells": 126, "threshold_shift_V": {"mean": -1.365, "standard_error": 0.095}, "added_thickness_angstrom": {"mean": 2.833, "standard_error": 0.025}, "slab_gap_r2SCAN_plus_HSE06_opening_eV": {"mean": 3.976, "standard_error": 0.06}, "energy_per_cation_from_crystalline_oxide_eV": {"mean": -1.152, "standard_error": 0.027}, "single_cells_shifts_V": [-1.19, -0.64, -1.8, -2.65, -2.02, -0.04, -0.78, -1.81, -0.96, -5.06, -0.84, 0.02, -1.61, -1.45, -0.62, -1.35, -3.13, -2.56, -1.47, -0.64, -2.26, -1.91, -1.17, -0.83, -3.39, -0.94, -1.03, -1.8, -2.48, -1.8, -0.86, -1.25, -1.0, 1.71, -0.52, -2.08, -1.17, 0.29, -1.74, -2.51, -0.69, -0.91, -1.8, -1.46, -0.32, -1.15, 0.57, 0.39, -0.29, -0.54, -0.48, -0.29, -2.98, -1.7, 0.43, -2.28, -3.67, -2.09, -3.05, -0.15, -2.06, 0.02, -1.89, -1.48, -1.34, -1.46, -1.58, 1.35, -1.5, -1.9, -0.0, -0.12, -1.78, -1.14, -2.5, -2.8, -1.43, -2.08, -0.98, -2.4, -2.07, -2.45, -1.52, -1.44, -2.0, -0.32, -1.74, -1.9, 0.38, -1.32, -0.61, -1.29, -2.2, -2.49, -3.9, -2.49, -1.19, -3.09, -3.56, -2.6, -0.05, -1.98, -1.21, -1.2, -0.39, -0.21, -0.85, -2.3, -1.01, -1.39, -2.48, -0.27, -0.6, -0.76, -0.25, -1.1, 0.2, -1.28, -1.76, -1.31, -0.18, -1.41, -0.47, -1.3, -2.45, -1.35], "report": "Means over 126 cells, each ± its standard error. Learned potentials melted, quenched and relaxed them, and r²SCAN relaxed their middles further.\nLeft out: 2 because an atom of the melt reached an outer face.\nThreshold shift from the blank: −1.37 ± 0.09 V. Single cells scatter by 1.06 V, with quartiles of −2.01, −1.34 and −0.64 V.\nThat is a dipole of −0.50 ± 0.03 D for each added cation, counted positive where the hafnia's side is positive.\nFrom the stack with no layer, the shift would be −1.10 ± 0.09 V. The check against measurements didn't settle which zero is better.\nFormal ionic charges on the same atoms, with no electronic screening, would give −2.11 ± 0.41 V from the blank.\nIn 4 of the cells, HSE06 at fixed atoms moves the shift by −0.04 ± 0.03 V. That isn't included.\nNo measured shift was compared for Ag.\nNo measured shift was compared for Ba.\nAg: effective coordination number 2.8, with Ag–O bonds of 2.23 Å. Of its oxygens, 63% also bind Si and 41% Hf. Its depths have a standard deviation of 2.3 Å.\nBa: effective coordination number 5.3, with Ba–O bonds of 2.69 Å. Of its oxygens, 51% also bind Si and 57% Hf. Its depths have a standard deviation of 2.2 Å.\nAgainst the stack with no layer, Si–O–Si bridges change by −0.8 ± 0.2 a cell, and oxygens on just one Si by +1.7 ± 0.4. Against the blank, whose HfO₂ itself opens about two bridges, they change by +1.3 ± 0.2 and −2.4 ± 0.3.\nThickness added to the stack with no layer: +2.83 ± 0.03 Å. The melt was held 2.86 Å taller, by an assumed 39.4 Å³ for each added cation with its oxygen, so this thickness mostly repeats an input.\nGap of the whole slab: 3.98 ± 0.06 eV, against 5.09 in the blank. It is r²SCAN's mean of 2.98 eV, plus the 1.00 eV that HSE06 adds in 4 of the cells.\nIn r²SCAN the highest filled state lies 64% on O, 31% on Ag, with 18% in the two unmelted outer layers. In r²SCAN the lowest empty state lies 51% on O, 24% on Ag, 8% on Si, 8% on Ba, 8% on Hf, with 22% in the two unmelted outer layers. A state's shares are as our DFT code divides it among the atoms, and another division would give other shares.\nEnergy to take in a cation from Ag₂O (space group 224, relaxed in r²SCAN in VASP) and BaO (space group 225, relaxed in r²SCAN in VASP): −1.15 ± 0.03 eV. It includes what the fast quench leaves in the glass.\nr²SCAN's root mean square force on the melted atoms was 0.30 eV/Å before it relaxed them. The largest force left in a cell has a median of 0.11 eV/Å, and is at most 1.91.", "run_times": ["melt and quench of 2 cells with the learned potential PET-MAD, 64 runs (159 atoms): 2,078 to 5,082 s each on 4 vCPUs (AMD EPYC, Intel Xeon).", "r²SCAN relaxation in our DFT code, 126 runs (159 atoms): 127 to 819 s each on 16 vCPUs (AMD EPYC, Intel Xeon).", "HSE06 single point in our DFT code, 4 runs (159 atoms): 568 to 1,014 s each on 16 vCPUs (AMD EPYC, Intel Xeon)."]}